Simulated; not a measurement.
{"formula": "Zn3Se2S", "space_group": "Cc", "property": "Raman spectrum", "method": {"name": "harmonic modes at Γ, from force constants, Born charges and Raman tensors by perturbation theory in r²SCAN, with Placzek's formula for a powder's areas at 532 nm and 300 K, off resonance", "program": "The DFT code, with our own scripts for the modes, their symmetries and their areas", "known_error": "In our tests on 40 insulators, half of 110 measured Raman lines were met within 1.4%, and nine in ten within 7%; the line of largest area was the one that is measured strongest in 8 of 10 crystals (whose spectra we took from memory), and no efficiency was set against a measured one."}, "notes": ["Strongest means of largest area. Widths aren't calculated, and a narrow line may stand taller.", "Only a few kinds of bond are examined in naming a mode's motion, so it may also stretch others.", "The remaining notes are on the crystal's structure and ground state.", "The gap in r²SCAN is typically 20 to 30% too narrow, by our tests."], "caution": "Some of these results are doubtful; see the notes after them.", "structure": {"cell": {"a": 6.825, "b": 11.823, "c": 6.822, "beta": 109.44}, "sites": [["Zn", "4a", 0, 0.0775, 0], ["Zn", "4a", 0.0034, 0.2432, 0.513], ["Zn", "4a", 0.0186, 0.4165, 0.0135], ["Se", "4a", 0.3817, 0.084, 0.1335], ["Se", "4a", 0.3826, 0.2521, 0.6334], ["S", "4a", 0.3823, 0.4187, 0.1342]], "relaxed_in": "r²SCAN", "starting_structure": "a calculated one from the Alexandria database"}, "values": {"lines_allowed_by_symmetry": 33, "strongest_line_cm-1": 179, "strongest_line_percent_of_area": 38, "strongest_line_efficiency_1e-9_per_cm_per_sr": 41, "total_efficiency_1e-9_per_cm_per_sr": 110, "lines": [{"frequency_cm-1": 60, "symmetry": "A″", "area_percent_of_strongest": "<1", "kinetic_energy_and_motion": "Zn 57%, Se 38%"}, {"frequency_cm-1": 60, "symmetry": "A′", "area_percent_of_strongest": "<1", "kinetic_energy_and_motion": "Zn 57%, Se 37%"}, {"frequency_cm-1": 73, "symmetry": "A′", "area_percent_of_strongest": "<1", "kinetic_energy_and_motion": "Zn 60%, Se 38%"}, {"frequency_cm-1": 77, "symmetry": "A″", "area_percent_of_strongest": "<1", "kinetic_energy_and_motion": "Zn 66%, Se 29%"}, {"frequency_cm-1": 83, "symmetry": "A″", "area_percent_of_strongest": 2, "kinetic_energy_and_motion": "Zn 68%, Se 26%"}, {"frequency_cm-1": 85, "symmetry": "A′", "area_percent_of_strongest": 4, "kinetic_energy_and_motion": "Zn 72%, Se 20%"}, {"frequency_cm-1": 101, "symmetry": "A″", "area_percent_of_strongest": 3, "kinetic_energy_and_motion": "Zn 72%, Se 24%"}, {"frequency_cm-1": 102, "symmetry": "A′", "area_percent_of_strongest": 6, "kinetic_energy_and_motion": "Zn 70%, Se 25%"}, {"frequency_cm-1": 104, "symmetry": "A″", "area_percent_of_strongest": 1, "kinetic_energy_and_motion": "Zn 75%, Se 21%"}, {"frequency_cm-1": 107, "symmetry": "A′", "area_percent_of_strongest": 2, "kinetic_energy_and_motion": "Zn 78%, Se 16%"}, {"frequency_cm-1": 172, "symmetry": "A″", "area_percent_of_strongest": 1, "kinetic_energy_and_motion": "Zn 79%, Se 19%; stretches Zn–Se"}, {"frequency_cm-1": 173, "symmetry": "A′", "area_percent_of_strongest": 10, "kinetic_energy_and_motion": "Zn 83%, Se 15%; stretches Zn–Se"}, {"frequency_cm-1": 177, "symmetry": "A″", "area_percent_of_strongest": 2, "kinetic_energy_and_motion": "Zn 64%, Se 34%"}, {"frequency_cm-1": 179, "symmetry": "A′", "area_percent_of_strongest": 100, "kinetic_energy_and_motion": "Zn 83%"}, {"frequency_cm-1": 181, "symmetry": "A″", "area_percent_of_strongest": "<1", "kinetic_energy_and_motion": "Zn 87%"}, {"frequency_cm-1": 199, "symmetry": "A′", "area_percent_of_strongest": 9, "kinetic_energy_and_motion": "Se 64%, Zn 35%; stretches Zn–Se"}, {"frequency_cm-1": 202, "symmetry": "A″", "area_percent_of_strongest": 2, "kinetic_energy_and_motion": "Se 64%, Zn 35%; stretches Zn–Se"}, {"frequency_cm-1": 203, "symmetry": "A′", "area_percent_of_strongest": 14, "kinetic_energy_and_motion": "Se 60%, Zn 40%; stretches Zn–Se"}, {"frequency_cm-1": 204, "symmetry": "A″", "area_percent_of_strongest": 8, "kinetic_energy_and_motion": "Se 53%, Zn 47%; stretches Zn–Se"}, {"frequency_cm-1": 207, "symmetry": "A′", "area_percent_of_strongest": 5, "kinetic_energy_and_motion": "Zn 50%, Se 50%; stretches Zn–Se"}, {"frequency_cm-1": 208, "symmetry": "A″", "area_percent_of_strongest": 5, "kinetic_energy_and_motion": "Zn 50%, Se 50%; stretches Zn–Se"}, {"frequency_cm-1": 210, "symmetry": "A′", "area_percent_of_strongest": 3, "kinetic_energy_and_motion": "Se 53%, Zn 47%; stretches Zn–Se"}, {"frequency_cm-1": 213, "symmetry": "A′", "area_percent_of_strongest": 6, "kinetic_energy_and_motion": "Se 59%, Zn 40%; stretches Zn–Se"}, {"frequency_cm-1": 214, "symmetry": "A″", "area_percent_of_strongest": 9, "kinetic_energy_and_motion": "Se 62%, Zn 37%; stretches Zn–Se"}, {"frequency_cm-1": 218, "symmetry": "A″", "area_percent_of_strongest": 2, "kinetic_energy_and_motion": "Se 59%, Zn 40%; stretches Zn–Se"}, {"frequency_cm-1": 220, "symmetry": "A′", "area_percent_of_strongest": 3, "kinetic_energy_and_motion": "Se 61%, Zn 37%; stretches Zn–Se"}, {"frequency_cm-1": 222, "symmetry": "A″", "area_percent_of_strongest": "<1", "kinetic_energy_and_motion": "Se 64%, Zn 35%; stretches Zn–Se"}, {"frequency_cm-1": 283, "symmetry": "A′", "area_percent_of_strongest": 14, "kinetic_energy_and_motion": "S 81%, Zn 18%; stretches Zn–S"}, {"frequency_cm-1": 292, "symmetry": "A″", "area_percent_of_strongest": 7, "kinetic_energy_and_motion": "S 86%; stretches Zn–S"}, {"frequency_cm-1": 299, "symmetry": "A″", "area_percent_of_strongest": 9, "kinetic_energy_and_motion": "S 83%; stretches Zn–S"}, {"frequency_cm-1": 299, "symmetry": "A′", "area_percent_of_strongest": 11, "kinetic_energy_and_motion": "S 83%; stretches Zn–S"}, {"frequency_cm-1": 306, "symmetry": "A′", "area_percent_of_strongest": 10, "kinetic_energy_and_motion": "S 83%; stretches Zn–S"}, {"frequency_cm-1": 307, "symmetry": "A″", "area_percent_of_strongest": 10, "kinetic_energy_and_motion": "S 87%; stretches Zn–S"}], "optical_modes_by_where_symmetry_allows_them": {"Raman and infrared": "16A′ + 17A″"}, "mean_electronic_permittivity": 6.08}, "ground_state": {"method": "r²SCAN", "program": "dft", "energy_above_hull_meV_per_atom": 5, "magnetic_order": "none"}, "notes_on_the_results": {"notes": ["In the vibration at 179 cm⁻¹, with the largest move of an atom taken as 0.1 Å, the first-order changes of length include +0.06 to +0.07 Å for Zn–S (2.34 to 2.35 Å long) and −0.09 to 0.00 Å for Zn–Se (2.44 to 2.46 Å long).", "For the three strongest lines, the sites with at least 15% of the kinetic energy are: Zn3 (34%), Zn2 (33%) and Zn1 (17%) in the A′ line at 179 cm⁻¹; S (81%) in the A′ line at 283 cm⁻¹; Zn1 (35%), Se1 (31%) and Se2 (29%) in the A′ line at 203 cm⁻¹. An element's sites are numbered in the structure's order.", "With a least direct gap of only 2.10 eV in r²SCAN, the Raman strengths are rough, and in our test a gap of 1.2 eV gave ZnO the wrong strongest line. They grow fast as a gap narrows, so any error in the gap shows in them, and a laser of 2.33 eV that is near the real gap, or above it, gives other strengths, by resonance.", "Polar modes are given at their transverse frequencies, with only the Raman area that is scattered within about 15 cm⁻¹ of those. Their longitudinal and oblique waves scatter at other frequencies, up to 323 cm⁻¹, and are left out of the lines, the total and the shares.", "A separate calculation of its harmonic spectrum, by frozen waves, found no imaginary mode at its own wavevectors."]}, "run_times": {"this_property": ["r²SCAN DFPT Γ-point phonons, permittivity and Born charges with their ground state (12 atoms, 4×4×4 k-mesh, 6×6×6 k-mesh for the density and further k-points of its own for the field's response): 2.6 min on 16 vCPUs (AMD EPYC).", "r²SCAN DFPT Raman tensors and χ⁽²⁾ with their ground state (12 atoms, 4×4×4 k-mesh, 6×6×6 k-mesh for the density and further k-points of its own for the field's response): 8.6 min on 16 vCPUs (AMD EPYC).", "Together these used 3.0 vCPU-hours."]}}